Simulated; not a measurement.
{"series": "Fluorite oxides with 6 Nd on cation sites and 3 anion vacancies, in a cell of 32 formula units, stress-free", "what_changes": "the host", "about": "These values are gathered from the members' own records, and the series may have further members that aren't given here. A pair of members is compared in the methods that have both. The methods disagree on it if two put it in opposite orders, each by more than any stated margin, and it's otherwise too close to tell if one is within that margin. Signs are counted likewise. A percentage is null where the mean size is within the margin. Agreement between methods doesn't show that they're right.", "quantities": [{"quantity": "the monoclinic (P2₁/c) phase's energy over the polar phase's, in meV per formula unit", "methods_and_checks": ["DFT, from structures that the learned potential PET-MAD proposed. Each semilocal functional has its own relaxations, and any other method is a single point on those of r²SCAN+rVV10. The nearest checks against measurements follow, for r²SCAN+rVV10. The tetragonal phase's energy over the monoclinic's at 0 K, against the heats of that change in hot HfO2 and ZrO2: 28% too high on 2 values (mark 30%); the change is 98% off. This missed our marks. Whether the dopants with which one lab found a high remanent polarisation (Y, La, Sr, Ba, Nd, Sm and Er) favour polar over monoclinic HfO2, at 6.25%, more than those with a low one (Al, Ga, In, Mg, Co and Ni): 42 of 42 pairs go the right way. This met our marks. The order within either group wasn't tested. Which way HfO2's phases move with more Y, Sr, Ba, Mg or Ce, against experiment: 5 of 6 go the right way. This met our marks. The wrong one is Mg's."], "members": [{"member": "Hf0.5Zr0.5O2", "note": "The polar phase isn't kept in PBEsol and LDA. Its own record lists a doubt. The cell that is listed as the polar phase is strongly distorted, and lies 44% of the way to the tetragonal phase. Of two searches for the stress-free monoclinic phase, before any neutral vacancy was added, the less distorted cell was kept, which lay 18% of the way to another phase or variant. The other, at 26%, was 4 meV per formula unit lower in r²SCAN+rVV10.", "r²SCAN+rVV10": 45.9, "r²SCAN": 29.1, "HSE06": 17.4}, {"member": "HfO2", "note": "Its own record lists a doubt. The cell that is listed as the polar phase is strongly distorted, and lies 30% of the way to the tetragonal phase.", "r²SCAN+rVV10": 8.1, "r²SCAN": -6.5, "PBEsol": -3.8, "LDA": 11.4, "HSE06": -13.1}, {"member": "ZrO2", "note": "No value, as the polar phase relaxed to a structure nearer to the tetragonal phase."}], "agreement": {"margin": 2.0, "all methods": {"on_each_member's_sign": {"agree": 1, "disagree": 1}, "on_each_pair's_order": {"agree": 1, "disagree": 0}}, "r²SCAN against r²SCAN+rVV10": {"on_each_member's_sign": {"agree": 1, "disagree": 1}, "on_each_pair's_order": {"agree": 1, "disagree": 0}, "mean_difference": -15.7, "mean_absolute_difference_as_percent_of_the_mean_size": 58.1, "mean_absolute_difference_in_changes_between_members_as_percent_of_their_mean_size": 5.8}, "HSE06 against r²SCAN+rVV10": {"on_each_member's_sign": {"agree": 1, "disagree": 1}, "on_each_pair's_order": {"agree": 1, "disagree": 0}, "mean_difference": -24.9, "mean_absolute_difference_as_percent_of_the_mean_size": 92.0, "mean_absolute_difference_in_changes_between_members_as_percent_of_their_mean_size": 19.3}}}, {"quantity": "the tetragonal (P4₂/nmc) phase's energy over the polar phase's, in meV per formula unit", "methods_and_checks": ["DFT, from structures that the learned potential PET-MAD proposed. Each semilocal functional has its own relaxations, and any other method is a single point on those of r²SCAN+rVV10. The nearest checks against measurements follow, for r²SCAN+rVV10. The tetragonal phase's energy over the monoclinic's at 0 K, against the heats of that change in hot HfO2 and ZrO2: 28% too high on 2 values (mark 30%); the change is 98% off. This missed our marks. Whether the dopants with which one lab found a high remanent polarisation (Y, La, Sr, Ba, Nd, Sm and Er) favour polar over monoclinic HfO2, at 6.25%, more than those with a low one (Al, Ga, In, Mg, Co and Ni): 42 of 42 pairs go the right way. This met our marks. The order within either group wasn't tested. Which way HfO2's phases move with more Y, Sr, Ba, Mg or Ce, against experiment: 5 of 6 go the right way. This met our marks. The wrong one is Mg's."], "members": [{"member": "Hf0.5Zr0.5O2", "note": "The polar phase isn't kept in PBEsol and LDA. In r²SCAN+rVV10 the tetragonal cell is nearer to the cubic phase than to the tetragonal one. Its own record lists a doubt. The cell that is listed as the polar phase is strongly distorted, and lies 44% of the way to the tetragonal phase. The cell that is listed as tetragonal is so only on average. It has distorted with the cell's own period, and only 37% of the Hf and Zr that could have eight bonds keep them. An undistorted tetragonal phase would lie higher.", "r²SCAN+rVV10": -52.8, "r²SCAN": -48.1, "HSE06": -46.6}, {"member": "HfO2", "note": "In r²SCAN+rVV10 the tetragonal cell is nearer to the cubic phase than to the tetragonal one. Its own record lists a doubt. The cell that is listed as the polar phase is strongly distorted, and lies 30% of the way to the tetragonal phase. The cell that is listed as tetragonal is so only on average. It has distorted with the cell's own period, and only 31% of the Hf and Zr that could have eight bonds keep them. An undistorted tetragonal phase would lie higher.", "r²SCAN+rVV10": -80.5, "r²SCAN": -75.2, "PBEsol": -72.0, "LDA": -81.9, "HSE06": -75.4}, {"member": "ZrO2", "note": "No value, as the polar phase relaxed to a structure nearer to the tetragonal phase."}], "agreement": {"margin": 2.0, "all methods": {"on_each_member's_sign": {"agree": 2, "disagree": 0}, "on_each_pair's_order": {"agree": 1, "disagree": 0}}, "r²SCAN against r²SCAN+rVV10": {"on_each_member's_sign": {"agree": 2, "disagree": 0}, "on_each_pair's_order": {"agree": 1, "disagree": 0}, "mean_difference": 5.0, "mean_absolute_difference_as_percent_of_the_mean_size": 7.5, "mean_absolute_difference_in_changes_between_members_as_percent_of_their_mean_size": 2.2}, "HSE06 against r²SCAN+rVV10": {"on_each_member's_sign": {"agree": 2, "disagree": 0}, "on_each_pair's_order": {"agree": 1, "disagree": 0}, "mean_difference": 5.65, "mean_absolute_difference_as_percent_of_the_mean_size": 8.5, "mean_absolute_difference_in_changes_between_members_as_percent_of_their_mean_size": 4.0}}}, {"quantity": "the polar phase's gap, in eV", "methods_and_checks": ["DFT, from structures that the learned potential PET-MAD proposed. Each semilocal functional has its own relaxations, and any other method is a single point on those of r²SCAN+rVV10. The gap counts a defect's level. The nearest checks against measurements follow. The HSE06 gap, against a film of Hf0.5Zr0.5O2: 6% too high on 1 value (mark 10%). This met our marks."], "members": [{"member": "Hf0.5Zr0.5O2", "note": "The polar phase isn't kept in PBEsol and LDA. Its own record lists a doubt. The cell that is listed as the polar phase is strongly distorted, and lies 44% of the way to the tetragonal phase.", "r²SCAN+rVV10": 4.06, "r²SCAN": 4.1, "HSE06": 5.19}, {"member": "HfO2", "note": "Its own record lists a doubt. The cell that is listed as the polar phase is strongly distorted, and lies 30% of the way to the tetragonal phase.", "r²SCAN+rVV10": 4.04, "r²SCAN": 4.11, "PBEsol": 3.57, "LDA": 3.52, "HSE06": 5.16}, {"member": "ZrO2", "note": "No value, as the polar phase relaxed to a structure nearer to the tetragonal phase."}], "agreement": {"margin": 0.03, "all methods": {"on_each_member's_sign": {"agree": 2, "disagree": 0}, "on_each_pair's_order": {"agree": 0, "disagree": 0, "too_close_to_tell": 1}}, "r²SCAN against r²SCAN+rVV10": {"on_each_member's_sign": {"agree": 2, "disagree": 0}, "on_each_pair's_order": {"agree": 0, "disagree": 0, "too_close_to_tell": 1}, "mean_difference": 0.055, "mean_absolute_difference_as_percent_of_the_mean_size": 1.4, "mean_absolute_difference_in_changes_between_members_as_percent_of_their_mean_size": null}, "HSE06 against r²SCAN+rVV10": {"on_each_member's_sign": {"agree": 2, "disagree": 0}, "on_each_pair's_order": {"agree": 0, "disagree": 0, "too_close_to_tell": 1}, "mean_difference": 1.13, "mean_absolute_difference_as_percent_of_the_mean_size": 27.8, "mean_absolute_difference_in_changes_between_members_as_percent_of_their_mean_size": null}}}]}